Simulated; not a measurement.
{"material": "amorphous SiO₂/largely crystalline HfO₂ with an oxide layer of 50% Mo and 50% Ta", "family": "dipole layers between amorphous silica and largely crystalline hafnia", "design": {"dopant": "Mo", "codopant": "Ta", "share": 50}, "added_cations_1e14_per_cm2": {"Mo": 3.63, "Ta": 3.63}, "method": "Learned potentials made this structure. NEP89 quenched the two films, and PET-MAD relaxed them, and then, with every mass set to 25 u, melted the middle of the stack at 5000 K, held it at 3200 K for 4.5 ps, cooled it to 1400 K in 9 ps and then to 100 K, and relaxed it. r²SCAN at 500 eV (PAW, Γ point, dipole correction) then relaxed it for up to 12 steps, towards 0.12 eV/Å. Atoms tagged 0 stayed where the potentials put them, and those tagged 2 moved as one body. The undoped stacks' and crystalline oxides' values were calculated beforehand in the DFT code, with the same PAW files. A threshold shift is the vacuum step of a blank, which is the same stack with a layer of HfO₂, less this stack's.", "check_against_measurements": "This method missed its check: for six elements, differences between mean shifts were 0.32 V off, where 0.25 was allowed and predicting no change gives 0.44. That supports a large change's direction, and not its size. The other quantities are unchecked. No measured shift was compared for Mo.", "limits": "There is no silicon channel, gate metal or fixed charge, and the layer was put at the interface by hand. The potentials have no explicit long-range electrostatics. PET-MAD's energies favour large dipoles more than r²SCAN's do, so it probably exaggerates differences between layers. The slab's free faces can set its gap. The melt's height is fixed by an assumed volume for each oxide, which the added thickness mostly repeats.", "note": "This is one small glass. Its step scatters from glass to glass by 0.6 to 1.2 V, depending on the layer, so only the mean of many is a prediction. A state's shares are as the DFT code divides it among the atoms, and another division would give other shares.", "zero_of_the_shifts": "The blank only adds HfO₂ to HfO₂, which should shift nothing, yet its vacuum step lies 0.26 ± 0.05 V from that of the stack with no layer, for an unknown cause. So the zero of these shifts is unsure by about that much, and those from the blank were mostly more negative than the measured ones.", "threshold_shift_of_all_cells_V": {"mean": -0.344, "standard_error": 0.074, "cells": 125, "mean_from_the_stack_with_no_layer": -0.078}, "r2SCAN": {"vacuum_step_hafnia_less_silica_eV": -1.889, "slab_gap_eV": 2.639, "highest_filled_state_shares": {"Si": 0.0, "O": 0.93, "Hf": 0.07, "Mo": 0.0, "Ta": 0.0}, "lowest_empty_state_shares": {"Si": 0.0, "O": 0.38, "Hf": 0.04, "Mo": 0.55, "Ta": 0.03}, "threshold_shift_V": 0.485, "largest_force_left_eV_per_angstrom": 0.104, "dopants": {"Mo": {"effective_coordination_number": 4.39, "oxygen_bond_angstrom": 1.817, "share_of_its_oxygens_on_Si": 0.26, "share_of_its_oxygens_on_Hf": 0.42}, "Ta": {"effective_coordination_number": 4.68, "oxygen_bond_angstrom": 1.92, "share_of_its_oxygens_on_Si": 0.22, "share_of_its_oxygens_on_Hf": 0.5}}, "Si_O_Si_bridges": 43, "oxygens_on_one_Si": 10, "O_O_bonds": 0}, "structure_from_the_learned_potentials": {"cell_angstrom": [10.5, 10.5, 30.0], "elements": "Si O Si O O Si Si O Si O O O O Si O Si O O O O Si O Si O O Si Si Si O O O O Si O O Si O O O Si O O O Si O Si O O O O O O O Si Si O O O O O O O Si Si Si O Si O O Si O O O Hf O O O Hf Hf O Hf O O O O O O O O O O Hf O O O Hf O O O Hf O O O O O Hf O O O Hf O Hf O Hf Hf O Hf O O O O O Hf Hf O Hf Hf O O O Hf O Hf Hf O O Hf O O O Hf O Hf Hf O O O O O O Mo O O O Ta Mo O O O Mo O Mo O O O O O Ta O Ta O Ta O O", "tags": "000011000110111111111010000111101010110101001101010011001110000000001100122111212212122122211111112122112221221221221211122211112212211221222111111111111111111111111111111111", "positions_angstrom": [[4.75, 7.036, 8.562], [2.42, 5.132, 5.816], [0.911, 1.338, 6.081], [9.968, 1.146, 5.312], [5.698, 10.27, 11.457], [7.46, 5.8, 9.248], [4.015, 5.354, 6.193], [6.361, 6.863, 8.772], [9.177, 10.267, 5.745], [0.936, 6.166, 8.952], [1.458, 5.99, 19.149], [8.077, 5.046, 7.914], [4.111, 4.751, 17.773], [4.295, 0.386, 10.938], [6.762, 4.962, 10.475], [10.438, 6.881, 13.213], [2.484, 4.795, 10.562], [9.31, 6.397, 14.292], [4.524, 0.854, 9.388], [2.327, 8.402, 9.292], [1.435, 4.657, 9.336], [4.184, 5.686, 7.802], [3.142, 8.179, 10.666], [8.884, 2.545, 8.026], [4.571, 6.675, 5.405], [6.017, 2.934, 6.168], [1.333, 4.062, 6.409], [7.208, 10.49, 10.919], [10.321, 8.524, 9.647], [6.952, 5.529, 13.234], [3.27, 9.679, 11.216], [9.097, 10.41, 7.385], [10.347, 2.428, 10.776], [2.568, 8.235, 5.424], [3.707, 1.623, 11.786], [8.727, 3.839, 7.053], [7.946, 9.105, 10.616], [1.798, 9.645, 15.899], [7.56, 3.459, 5.964], [7.895, 2.356, 12.446], [10.188, 4.301, 6.416], [7.094, 0.98, 9.616], [1.618, 2.688, 5.575], [0.97, 7.788, 8.777], [0.801, 5.607, 12.64], [9.127, 7.998, 10.587], [4.386, 8.223, 7.501], [0.241, 3.706, 9.889], [6.209, 0.022, 7.42], [9.886, 1.12, 9.884], [0.701, 8.116, 7.243], [10.209, 9.089, 5.224], [7.922, 0.786, 12.116], [2.381, 2.048, 12.604], [6.171, 10.5, 5.79], [0.667, 1.459, 7.68], [8.656, 6.607, 9.944], [4.608, 5.131, 12.143], [4.442, 7.427, 10.086], [5.818, 1.536, 5.329], [7.659, 10.104, 5.214], [1.819, 3.884, 7.931], [4.148, 8.184, 5.879], [5.887, 1.155, 8.53], [1.2, 8.951, 5.938], [4.926, 4.071, 5.776], [9.696, 1.158, 8.271], [5.078, 9.391, 5.289], [8.19, 2.432, 14.037], [6.186, 4.746, 11.988], [1.77, 10.483, 5.95], [5.759, 2.565, 7.739], [10.18, 3.847, 17.264], [4.376, 2.504, 24.361], [0.376, 9.507, 22.773], [4.419, 0.98, 20.553], [3.888, 9.25, 19.659], [5.68, 9.689, 20.631], [7.042, 7.754, 23.258], [9.481, 0.6, 20.93], [4.379, 6.002, 24.36], [3.233, 0.754, 24.783], [3.056, 2.686, 19.012], [5.675, 7.752, 24.731], [0.608, 7.644, 16.704], [0.378, 6.006, 22.773], [5.626, 9.506, 22.774], [8.735, 2.513, 19.239], [0.423, 4.254, 24.728], [8.152, 2.504, 22.97], [8.155, 6.004, 22.968], [4.318, 2.796, 17.32], [6.477, 7.776, 21.188], [3.2, 7.397, 17.238], [1.402, 9.562, 18.932], [5.794, 5.884, 20.705], [9.568, 4.34, 20.723], [1.586, 0.601, 21.087], [8.482, 4.254, 24.781], [2.941, 4.572, 19.622], [5.624, 2.505, 22.774], [3.234, 7.755, 24.782], [3.414, 0.801, 17.275], [9.44, 9.415, 18.234], [0.373, 2.503, 22.77], [9.628, 2.503, 24.357], [3.232, 4.254, 24.785], [4.021, 8.731, 14.603], [5.674, 4.253, 24.73], [9.631, 9.503, 24.361], [6.822, 0.801, 21.149], [9.627, 6.003, 24.358], [0.426, 0.755, 24.73], [0.129, 5.926, 20.687], [1.791, 4.254, 23.257], [2.904, 9.505, 22.971], [2.803, 0.665, 19.428], [5.627, 6.003, 22.773], [0.948, 7.862, 13.98], [9.374, 7.497, 19.989], [1.589, 4.248, 21.115], [8.485, 0.756, 24.785], [4.378, 9.504, 24.359], [7.041, 0.754, 23.259], [2.941, 6.052, 14.135], [0.127, 9.593, 20.608], [2.364, 7.728, 15.3], [5.84, 2.549, 18.583], [2.902, 2.505, 22.972], [2.905, 6.003, 22.971], [5.025, 6.52, 17.48], [5.674, 0.756, 24.732], [1.791, 0.753, 23.256], [2.514, 7.818, 19.168], [4.497, 4.207, 20.769], [8.153, 9.504, 22.977], [1.793, 7.754, 23.256], [5.718, 6.182, 15.719], [8.484, 7.751, 24.784], [0.425, 7.755, 24.729], [7.04, 4.254, 23.256], [6.922, 4.258, 21.13], [5.837, 2.528, 20.555], [10.25, 2.442, 20.785], [2.619, 7.192, 11.802], [9.412, 9.436, 15.433], [0.679, 1.91, 19.041], [2.557, 2.918, 16.114], [6.979, 8.145, 14.386], [9.658, 7.71, 12.073], [5.677, 9.082, 15.241], [8.102, 7.298, 16.83], [1.043, 1.888, 11.723], [0.346, 1.0, 16.647], [8.028, 7.895, 18.587], [2.719, 5.383, 12.465], [1.436, 7.828, 21.053], [2.555, 3.607, 13.008], [5.501, 2.847, 15.672], [9.778, 2.317, 17.827], [6.043, 0.244, 15.134], [10.495, 9.308, 16.699], [2.261, 1.166, 13.974], [5.594, 8.601, 16.933], [6.627, 6.451, 18.853], [7.807, 4.564, 15.866], [6.494, 3.146, 12.23], [7.524, 6.292, 14.914], [8.289, 1.713, 16.793], [7.333, 2.811, 15.623], [4.05, 6.511, 19.714], [2.105, 1.173, 15.869], [9.12, 3.013, 11.657], [6.91, 9.281, 19.075]]}, "structure_after_r2SCAN": {"cell_angstrom": [10.5, 10.5, 30.0], "elements": "Si O Si O O Si Si O Si O O O O Si O Si O O O O Si O Si O O Si Si Si O O O O Si O O Si O O O Si O O O Si O Si O O O O O O O Si Si O O O O O O O Si Si Si O Si O O Si O O O Hf O O O Hf Hf O Hf O O O O O O O O O O Hf O O O Hf O O O Hf O O O O O Hf O O O Hf O Hf O Hf Hf O Hf O O O O O Hf Hf O Hf Hf O O O Hf O Hf Hf O O Hf O O O Hf O Hf Hf O O O O O O Mo O O O Ta Mo O O O Mo O Mo O O O O O Ta O Ta O Ta O O", "tags": "000011000110111111111010000111101010110101001101010011001110000000001100122111212212122122211111112122112221221221221211122211112212211221222111111111111111111111111111111111", "positions_angstrom": [[4.75, 7.036, 8.562], [2.42, 5.132, 5.816], [0.911, 1.338, 6.081], [9.968, 1.146, 5.312], [5.723, 10.253, 11.454], [7.444, 5.775, 9.236], [4.015, 5.354, 6.193], [6.361, 6.863, 8.772], [9.177, 10.267, 5.745], [0.978, 6.174, 8.948], [1.532, 5.967, 18.97], [8.077, 5.046, 7.914], [4.086, 4.771, 17.6], [4.32, 0.384, 10.947], [6.731, 4.87, 10.4], [10.45, 6.809, 13.217], [2.495, 4.761, 10.55], [9.337, 6.247, 14.272], [4.533, 0.854, 9.397], [2.301, 8.463, 9.293], [1.438, 4.659, 9.328], [4.184, 5.686, 7.802], [3.128, 8.201, 10.65], [8.884, 2.545, 8.026], [4.571, 6.675, 5.405], [6.017, 2.934, 6.168], [1.333, 4.062, 6.409], [7.223, 10.439, 10.875], [10.294, 8.472, 9.649], [7.008, 5.454, 13.121], [3.287, 9.686, 11.234], [9.097, 10.41, 7.385], [10.375, 2.446, 10.742], [2.568, 8.235, 5.424], [3.773, 1.625, 11.817], [8.727, 3.839, 7.053], [7.927, 9.032, 10.605], [1.793, 9.678, 15.791], [7.56, 3.459, 5.964], [7.947, 2.28, 12.409], [10.188, 4.301, 6.416], [7.108, 0.951, 9.594], [1.618, 2.688, 5.575], [0.97, 7.788, 8.777], [0.844, 5.56, 12.645], [9.118, 7.935, 10.601], [4.386, 8.223, 7.501], [0.209, 3.746, 9.863], [6.209, 0.022, 7.42], [9.898, 1.13, 9.88], [0.701, 8.116, 7.243], [10.209, 9.089, 5.224], [7.993, 0.722, 12.038], [2.416, 2.073, 12.566], [6.171, 10.5, 5.79], [0.667, 1.459, 7.68], [8.632, 6.539, 9.989], [4.64, 5.076, 12.097], [4.425, 7.45, 10.071], [5.818, 1.536, 5.329], [7.659, 10.104, 5.214], [1.819, 3.884, 7.931], [4.148, 8.184, 5.879], [5.887, 1.155, 8.53], [1.2, 8.951, 5.938], [4.926, 4.071, 5.776], [9.696, 1.158, 8.271], [5.078, 9.391, 5.289], [8.22, 2.234, 14.002], [6.201, 4.656, 11.922], [1.77, 10.483, 5.95], [5.759, 2.565, 7.739], [9.858, 3.798, 17.193], [4.466, 2.484, 24.185], [0.466, 9.488, 22.597], [4.583, 0.99, 20.285], [3.96, 9.22, 19.527], [5.778, 9.665, 20.448], [7.132, 7.734, 23.082], [9.532, 0.532, 20.867], [4.469, 5.983, 24.184], [3.323, 0.735, 24.607], [3.016, 2.667, 18.856], [5.765, 7.733, 24.555], [0.748, 7.634, 16.706], [0.468, 5.986, 22.597], [5.717, 9.487, 22.598], [8.545, 2.441, 19.241], [0.513, 4.234, 24.552], [8.242, 2.484, 22.794], [8.245, 5.985, 22.792], [4.233, 2.832, 17.111], [6.588, 7.748, 21.006], [3.321, 7.458, 17.076], [1.506, 9.581, 18.732], [5.849, 5.851, 20.545], [9.62, 4.318, 20.597], [1.68, 0.58, 20.895], [8.573, 4.234, 24.605], [3.006, 4.546, 19.475], [5.714, 2.486, 22.598], [3.324, 7.735, 24.606], [3.387, 0.826, 17.104], [9.536, 9.329, 18.271], [0.463, 2.483, 22.594], [9.718, 2.483, 24.181], [3.322, 4.235, 24.61], [4.157, 8.842, 14.5], [5.764, 4.233, 24.554], [9.721, 9.483, 24.185], [6.921, 0.763, 20.973], [9.717, 5.983, 24.182], [0.516, 0.735, 24.554], [0.214, 5.877, 20.517], [1.881, 4.235, 23.081], [2.994, 9.485, 22.795], [2.926, 0.644, 19.262], [5.717, 5.984, 22.597], [0.945, 7.808, 13.984], [9.368, 7.298, 19.828], [1.684, 4.276, 20.975], [8.575, 0.736, 24.609], [4.468, 9.485, 24.184], [7.131, 0.734, 23.083], [3.025, 6.115, 14.074], [0.23, 9.611, 20.425], [2.47, 7.807, 15.176], [5.832, 2.559, 18.295], [2.992, 2.485, 22.796], [2.995, 5.983, 22.795], [5.078, 6.494, 17.336], [5.764, 0.736, 24.556], [1.881, 0.734, 23.08], [2.566, 7.799, 18.98], [4.628, 4.13, 20.514], [8.243, 9.485, 22.801], [1.883, 7.734, 23.08], [5.737, 6.085, 15.603], [8.574, 7.732, 24.608], [0.515, 7.736, 24.553], [7.13, 4.234, 23.08], [7.017, 4.253, 20.958], [6.047, 2.509, 20.274], [10.178, 2.408, 20.682], [2.597, 7.187, 11.754], [9.437, 9.311, 15.467], [0.541, 1.948, 18.923], [2.392, 2.959, 16.058], [7.017, 8.025, 14.322], [9.666, 7.646, 12.083], [5.85, 9.124, 15.084], [8.17, 7.113, 16.753], [1.13, 1.933, 11.617], [0.243, 0.983, 16.585], [8.07, 7.789, 18.474], [2.755, 5.375, 12.43], [1.466, 7.825, 20.856], [2.594, 3.613, 13.027], [5.299, 2.683, 15.421], [9.573, 2.256, 17.779], [6.392, 0.307, 15.034], [10.568, 9.272, 16.695], [2.184, 1.173, 13.905], [5.744, 8.571, 16.736], [6.648, 6.363, 18.707], [7.616, 4.239, 15.634], [6.538, 3.064, 12.197], [7.55, 6.015, 14.863], [8.152, 1.529, 16.79], [7.128, 2.401, 15.477], [4.093, 6.497, 19.582], [1.983, 1.204, 15.786], [9.174, 2.994, 11.68], [6.958, 9.227, 18.881]]}, "run_times": ["melt and quench of 2 cells with the learned potential PET-MAD, 64 runs (174 atoms): 3,138 to 5,772 s each on 4 vCPUs (AMD EPYC, Intel Xeon).", "r²SCAN relaxation, 128 runs (174 atoms): 139 to 947 s each on 16 vCPUs (AMD EPYC, Intel Xeon).", "HSE06 single point, 4 runs (174 atoms): 534 to 1,585 s each on 16 vCPUs (AMD EPYC, Intel Xeon)."]}